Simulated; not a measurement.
{"formula": "TiP2S6", "space_group": "Fdd2", "property": "refractive index and optical absorption", "method": {"name": "r²SCAN by independent particles, moved to HSE06's gap, without excitons, local fields, phonons or spin–orbit coupling", "program": "dft", "known_error": "In our tests on 54 crystals with direct gaps over 1.2 eV, it missed the refractive index measured below the gap by 3% on average, while Abbe numbers were about a quarter too high, and absorption near the edge was often only half the measured."}, "notes": ["The onsets share the error of HSE06's gap. In our tests on 150 semiconductors to which it gave 1 to 4 eV, HSE06 missed the measured gap by 0.3 eV on average, and was up to about 1 eV too narrow in ionic ones.", "Coordinates of k are in the reciprocal axes of the conventional cell.", "The remaining notes are on the crystal's structure and ground state.", "The gap in r²SCAN is typically 20 to 30% too narrow, by our tests."], "caution": "The crystal's structure or ground state is in some doubt; see the notes after the results.", "structure": {"cell": {"a": 7.948, "b": 11.274, "c": 21.169}, "sites": [["Ti", "8a", 0, 0, 0], ["P", "16b", 0.1087, 0.0625, 0.1635], ["S", "16b", 0.0188, 0.2292, 0.1739], ["S", "16b", 0.0308, 0.2723, 0.3294], ["S", "16b", 0.0159, 0.2159, 0.9865]], "relaxed_in": "r²SCAN", "starting_structure": "a measured one from the Crystallography Open Database"}, "values": {"refractive_index_at_long_wavelengths": 2.4, "electronic_permittivity": 5.77, "refractive_index_at_589_nm": 2.74, "refractive_index_at_589_nm_by_polarisation": {"along a": 2.5, "along b": 2.7, "along c": 3.01}, "birefringence_at_long_wavelengths": 0.288, "birefringence_at_589_nm": 0.509, "abbe_number": null, "onset_of_direct_absorption_at_1_per_μm_eV": 2.41, "onset_above_band_gap_eV": 0.03, "onset_of_direct_absorption_at_10_per_μm_eV": 2.46, "direct_absorption_at_589_nm_per_μm": 0, "efficiency_of_an_ideal_solar_cell_0.5_μm_thick_by_direct_absorption_percent": 14.1}, "ground_state": {"method": "r²SCAN", "program": "dft", "energy_above_hull_meV_per_atom": 0, "magnetic_order": "none"}, "notes_on_the_results": {"notes": ["Every transition is moved up by 0.75 eV, which makes the least direct gap 2.41 eV, as in HSE06. The band gap in HSE06 is 2.38 eV, and without phonons nothing is absorbed between the two.", "The transition across r²SCAN's least direct gap, at a point near k = (0.52, 0.23, 0), is weak: its Kane energy 2|p|²/m is 0.49 eV, as a mean over polarisations (0.12 along a, 0.34 along b and 1.0 along c). The first transition at that point whose mean Kane energy is 1 eV or more lies 2.40 eV higher. But absorption is strong just above that gap, so the transition across the least direct gap doesn't describe the edge.", "Up to 9 eV, the mean ε₂, smoothed, has peaks of 6.2 at 3.1 eV, 6.3 at 5.8 eV and 4.5 at 8.5 eV.", "The mean index rises by 0.4167 from 656 to 486 nm, for an Abbe number of 4.2, which doesn't count, since the crystal absorbs at or near those wavelengths.", "Sunlight (AM1.5G) offers 7.7 mA/cm² above the band gap of 2.38 eV, of which a film 500 nm thick on a mirror, with no reflection at its front, absorbs 7.3. With only the radiative loss of a perfect absorber with that gap, a film's efficiency would be 14.1%.", "The remaining notes are on the crystal's structure and ground state.", "Its volume ends 9% larger and its cell's a ends 7% longer than in the measured structure from which it began, which is beyond the usual error."]}, "run_times": {"this_property": ["HSE06 single point with band energies (18 atoms, 24 k-points, bands at 3 k-points): 3.5 min on 16 vCPUs (AMD EPYC).", "r²SCAN single point with independent-particle optics, 2 runs (18 atoms, 48 k-points): 24 s (1 k-point for the optics, 43 empty bands) and 5.8 min (96 empty bands) on 4 vCPUs (AMD EPYC).", "Together these used 81 vCPU-minutes."]}}